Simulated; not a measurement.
{"formula": "C8H20NiO8", "space_group": "P-1", "property": "band gap", "method": {"name": "HSE06, without phonons or spin–orbit coupling", "program": "dft", "known_error": "In our tests on 44 magnetic insulators of 3d metals, HSE06 missed the measured gap, mostly an edge of absorption, by 0.7 eV on average, and was usually too wide."}, "notes": ["Whether the gap is direct is judged in the zone of the magnetic cell, which is twice as large as the crystal's primitive cell and folds its bands.", "Excitations within a partly filled d shell can absorb light far below this gap.", "The remaining notes are on the crystal's structure and ground state.", "r²SCAN+rVV10 can choose the wrong magnetic order, or give one to a crystal that really has none."], "structure": {"cell": {"a": 4.779, "b": 6.197, "c": 10.317, "alpha": 74.31, "beta": 85.83, "gamma": 77.16}, "sites": [["Ni", "1a", 0, 0, 0], ["H", "2i", 0.0761, 0.513, 0.3861], ["H", "2i", 0.177, 0.3263, 0.8189], ["H", "2i", 0.2259, 0.0945, 0.4013], ["H", "2i", 0.2543, 0.6479, 0.951], ["H", "2i", 0.2936, 0.6944, 0.5438], ["H", "2i", 0.4217, 0.0994, 0.8351], ["H", "2i", 0.3636, 0.5663, 0.2755], ["H", "2i", 0.4127, 0.2726, 0.5673], ["H", "2i", 0.4955, 0.7558, 0.9858], ["H", "2i", 0.4706, 0.8599, 0.6989], ["C", "2i", 0.1338, 0.2437, 0.1977], ["C", "2i", 0.2965, 0.4391, 0.3608], ["C", "2i", 0.3073, 0.2201, 0.3189], ["C", "2i", 0.4903, 0.3922, 0.4805], ["O", "2i", 0.0961, 0.6096, 0.8272], ["O", "2i", 0.2138, 0.159, 0.8325], ["O", "2i", 0.2312, 0.103, 0.1255], ["O", "2i", 0.3161, 0.7112, 0.0212]], "relaxed_in": "r²SCAN+rVV10", "starting_structure": "a measured one from the Crystallography Open Database"}, "values": {"band_gap_eV": 6.1, "gap_type": "indirect, but nearly direct", "least_direct_gap_eV": 6.11}, "ground_state": {"method": "r²SCAN+rVV10", "program": "dft", "energy_above_hull_meV_per_atom": 55, "band_gap_eV": 3.61, "magnetic_order": "antiferromagnetic"}, "notes_on_the_results": {"notes": ["The remaining notes are on the crystal's structure and ground state.", "Its volume ends 7% smaller than in the measured structure from which it began. The calculation leaves out thermal and zero-point expansion."]}, "run_times": {"this_property": ["HSE06 single point with band energies (74 atoms, 12 k-points, bands at 4 k-points, spin-polarised): 59 s on 32 vCPUs (AMD EPYC)."]}}